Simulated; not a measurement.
{"formula": "W4Mn3", "space_group": "P6/mmm", "property": "orbital make-up of the electronic states", "method": {"name": "r²SCAN, with Löwdin's projections of the states", "program": "our DFT code", "known_error": "In our tests on 61 crystals, our DFT code and VASP agreed within 0.05 eV on a centre and 1 point on a share nine times in ten, but another choice of orbitals often changes a share by 10 to 60% of itself, and typically moves a centre by 0.1 eV, or by 0.3 for an early metal's d and 0.7 for a metal's p."}, "notes": ["Our DFT code projects the states on free atoms' orbitals, made orthogonal by Löwdin's method, and our own script averages over energy, so counts and shares are approximate.", "A shell's centre is the mean energy of the middle 80% of its filled states, over all its element's atoms, and its marks are the means around their 10% and 90% points. Its count includes its share of the bonds, so a formally empty shell has one too.", "Energies are from the Fermi level, and states are counted down to −12 eV, or −17 for W 5d. A shell may have gaps between its marks, so its centre is a mean and needn't be a level. Weight in a distant band can pull a mark far out, and the centre too.", "Densities of states are of both spins, and are converged to about 5%, except beside narrow peaks and in dips. Those at the Fermi level are averaged over about 0.1 eV, so beside a steep edge they take in its tail.", "The rest of the states lies in shells that aren't named, such as most elements' outer s, or in no orbital, as between the atoms. Most metals' empty p shells aren't projected on, so their neighbours' counts and shares take in part of that weight.", "These states are calculated without spin–orbit coupling, which would split W 5d.", "The remaining notes are on the crystal's structure and ground state.", "r²SCAN can give a metal moments that are too large, or that the real one lacks, and can choose the wrong order."], "caution": "The crystal's structure or ground state is in some doubt; see the notes after the results.", "values": {"filled_shells": {"W 5d": {"electrons_per_atom": 5.0, "centre_eV": -2.8, "lower_mark_eV": -5.2, "upper_mark_eV": -0.7}, "Mn 3d": {"electrons_per_atom": 5.7, "centre_eV": -2.73, "lower_mark_eV": -4.7, "upper_mark_eV": -0.7}}, "states_at_the_fermi_level_per_eV_per_atom": 0.59, "mean_states_per_eV_per_atom_in_ranges_from_the_fermi_level": {"−1.5 to 0 eV": 0.89, "−0.3 to 0 eV": 0.64, "0 to 0.3 eV": 0.69, "0 to 1.5 eV": 0.86}, "shares_at_the_fermi_level_percent": {"W 5d": 48, "Mn 3d": 43, "the rest": 8}, "states_at_the_fermi_level_per_eV_per_atom_of_its_element": {"W 5d": 0.5, "Mn 3d": 0.59}}, "structure": {"cell": {"a": 4.841, "c": 4.913}, "sites": [["W", "2c", "1/3", "2/3", 0], ["W", "2e", 0, 0, 0.2477], ["Mn", "3g", 0.5, 0, 0.5]], "relaxed_in": "r²SCAN", "starting_structure": "a calculated one from the Alexandria database"}, "ground_state": {"method": "r²SCAN", "program": "our DFT code", "energy_above_hull_meV_per_atom": 141, "magnetic_order": "antiferromagnetic"}, "notes_on_the_results": {"notes": ["Within 1.5 eV of the Fermi level the density of states, per eV and atom and averaged over about 0.1 eV, is highest (1.18) at the lower end of that range. Within 1.5 eV of the Fermi level it is lowest (0.58) at −0.05 eV.", "The remaining notes are on the crystal's structure and ground state.", "In its magnetic order, a distortion strains the crystal by up to 0.3% and shifts atoms by up to 0.07 Å, which is averaged out in the structure that is given."]}, "run_times": {"this_property": ["Our DFT code, r²SCAN single point with density of states (14 atoms, 9×9×9 k-mesh, 16×16×16 k-mesh for the density of states, spin-polarised): 3.9 min on 16 vCPUs (AMD EPYC)."]}}